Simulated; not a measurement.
{"formula": "Zr2NbPd", "space_group": "P4/mmm", "property": "surface energy and work function", "of": {"face": "(1 0 0)", "terminations": ["NbPd, with 2 Zr at 1.69 Å beneath it as cut", "2 Zr, with NbPd at 1.68 Å beneath it as cut"]}, "method": {"name": "r²SCAN on a slab", "program": "dft", "known_error": "In our r²SCAN tests, work functions were 0.2 eV too low on average and up to 0.7 (37 faces of 16 crystals), and five elements' mean surface energies within 21% of measurement; compounds' are untested."}, "notes": ["The surface stress is rough: in our test on one face of a metal, it went from 0.8 to 1.9 N/m with the mesh and the thickness.", "The slab's two sides differ, so its energy and stress are their means, and any pair of numbers is in the order of the terminations.", "The slab is bare and stoichiometric. A learned potential (PET-OMat) chose its cut and starting positions, from which r²SCAN relaxed it, with its middle held. A reconstruction may have been missed, and no other thickness was tried."], "structure": {"cell": {"a": 3.371, "c": 6.804}, "sites": [["Zr", "2g", 0, 0, 0.2515], ["Nb", "1c", 0.5, 0.5, 0], ["Pd", "1d", 0.5, 0.5, 0.5]], "relaxed_in": "r²SCAN", "starting_structure": "a calculated one from the Alexandria database", "slab": {"atoms": 20, "thickness_A": 16.9, "surface_cell": {"a": 3.37, "b": 6.8, "gamma": 90.0}}}, "values": {"mean_surface_energy_J_per_m2": 2.13, "work_function_eV": [3.79, 3.38], "mean_tensile_surface_stress_averaged_over_directions_N_per_m": 1.1, "outer_atoms_move_out_from_slab_middle_A": [{"Nb": -0.23, "Pd": -0.21}, {"Zr": -0.11}]}, "ground_state": {"method": "r²SCAN", "program": "dft", "energy_above_hull_meV_per_atom": 40, "magnetic_order": "none"}, "notes_on_the_results": {"notes": ["The cut breaks 17.4 Zr–Nb (2.93 Å), 17.4 Zr–Pd (2.92 Å), 8.7 Zr–Zr (3.37 Å), 4.4 Nb–Nb (3.37 Å) and 4.4 Pd–Pd (3.37 Å) bonds per nm², for the two new faces together.", "Another cut of this face gives 2.17 J/m²."]}, "run_times": {"this_property": ["The learned potential PET-OMat, first guess at the structure, which DFT may not use (4 atoms): 11 s on 4 vCPUs (AMD EPYC).", "The learned potential PET-OMat, screening and relaxations of candidate slabs, 3 runs (at most 112 atoms): from 26 s (1 face) to 1.8 min (14 faces) on 16 vCPUs (AMD EPYC), summing to 2.7 min.", "r²SCAN relaxation in a fixed cell (8 atoms, 121 k-points, cell with vacuum, 4 steps): 38 s on 4 vCPUs (Intel Xeon).", "r²SCAN relaxation in a fixed cell, 5 runs (cell with vacuum): from 30 s (20 atoms, 55 k-points, 4 steps) to 2.2 min (40 atoms, 33 k-points, 5 steps) on 16 vCPUs, summing to 6.2 min.", "r²SCAN single point, 6 runs: from 18 s (4 atoms, 2,890 k-points) to 94 s (8 atoms, 1,496 k-points) on 4 vCPUs (Intel Xeon), summing to 5.4 min.", "r²SCAN single point, 6 runs: from 17 s (8 atoms, 1,530 k-points) to 2.2 min (20 atoms, 136 k-points, cell with vacuum) on 16 vCPUs (Intel Xeon), summing to 7.3 min.", "Together these used 4.7 vCPU-hours.", "These runs were for 6 cuts of its faces together."]}}